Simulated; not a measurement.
{"formula": "Ca2LaUO6", "space_group": "Pc", "property": "relaxed structure and formation energy", "method": {"name": "r²SCAN+U (U = 1 eV on uranium)", "program": "dft", "known_error": "On oxides and halides of Ce and uranium in our tests, it missed measured formation enthalpies by 0.04 eV per atom on average."}, "notes": ["A learned potential took the relaxation's first steps, and DFT finished it. No distortion of lower symmetry was looked for, except any that an order of spins or orbitals brings, so the crystal may be unstable against one.", "The values with spin–orbit coupling rest on a further run, with no atom moved and the spins started along c. All the others leave it out.", "The hull is built from a list of measured and predicted phases of these elements, in the same method. Most of those were relaxed by a learned potential and then loosely by DFT, which in a few left the potential's cell as it was.", "The energies of the metals with a U, and of O₂, F₂ and Cl₂, each have a shift that is fitted to measured formation enthalpies.", "A label such as Ca1 counts that element's sites, in the structure's order.", "Our list of phases has no other structure of this formula, so none was compared.", "The moments on uranium are the spins alone, without the orbital moment, which opposes the spin and is usually as large or larger. The real moments on uranium, and their order, may be quite different, or they may vanish.", "Uranium has no stable isotope, so this crystal is radioactive.", "The formation energy isn't corrected for spin–orbit coupling.", "In our tests on UO₂, CeO₂ and CeF₃, the gap in r²SCAN+U was about 1 to 3 eV too narrow (against the measured gaps in Chen and Kaltsoyannis, J. Phys. Chem. C 126, 11426, 2022; Lukens et al., Chemical Science, 2023; and Itoh et al., Journal of Luminescence, 2009).", "With spin–orbit coupling a gap in r²SCAN+U is usually too narrow, so it needn't be nearer the real one than the gap without.", "r²SCAN+U can choose the wrong magnetic order, or give one to a crystal that really has none."], "caution": "Some of these results are doubtful; see the notes after them.", "structure": {"cell": {"a": 5.825, "b": 6.042, "c": 10.254, "beta": 124.15}, "sites": [["Ca", "2a", 0, 0.2007, 0], ["Ca", "2a", 0.2276, 0.2476, 0.744], ["La", "2a", 0.4582, 0.3048, 0.489], ["U", "2a", 0.7267, 0.246, 0.2423], ["O", "2a", 0.0872, 0.0677, 0.3031], ["O", "2a", 0.3715, 0.4304, 0.1848], ["O", "2a", 0.4655, 0.045, 0.664], ["O", "2a", 0.6215, 0.3125, 0.0061], ["O", "2a", 0.8348, 0.1806, 0.4803], ["O", "2a", 0.9886, 0.4616, 0.8219]], "relaxed_in": "r²SCAN+U (U = 1 eV on uranium)", "before_relaxation": {"source": "a guess, made by putting other elements into another crystal's structure, and relaxing or resizing it with learned potentials", "space_group": "Pc", "cell": {"a": 5.834, "b": 6.045, "c": 10.259, "beta": 124.25}, "sites": [["Ca", "2a", 0, 0.1996, 0], ["Ca", "2a", 0.2252, 0.2469, 0.7424], ["La", "2a", 0.4554, 0.3052, 0.4872], ["U", "2a", 0.7239, 0.2465, 0.2407], ["O", "2a", 0.0848, 0.0698, 0.3011], ["O", "2a", 0.3703, 0.4318, 0.1835], ["O", "2a", 0.4601, 0.0426, 0.6598], ["O", "2a", 0.6199, 0.3125, 0.0053], ["O", "2a", 0.8291, 0.1798, 0.4775], ["O", "2a", 0.9849, 0.4616, 0.8204]]}}, "values": {"formation_energy_eV_per_atom": -3.57, "energy_above_hull_meV_per_atom": 13, "band_gap_eV": 2.72, "gap_is_direct": true, "least_direct_gap_eV": 2.72, "density_g_per_cm3": 6.15, "volume_Å3_per_atom": 14.93, "magnetic_order": "ferromagnetic", "kind_of_order_is_decided_in_this_method": false, "net_moment_μB_per_formula_unit": 1.0, "band_gap_with_spin_orbit_eV": 2.49, "dimensions_of_bonding": 3, "is_polar": true, "nearest_neighbours_Å": {"U–O": 2.12, "Ca–O": 2.28, "La–O": 2.37}, "neighbours": {"Ca1": "8 O at 2.34 to 3.23 Å [1 more O at 3.65 Å]", "Ca2": "6 O at 2.28 to 2.40 Å [CaO₆ octahedron, angles 84 to 96°]", "La": "8 O at 2.37 to 3.20 Å [1 more O at 3.66 Å]", "U": "6 O at 2.12 to 2.19 Å [UO₆ octahedron, angles 86 to 94°]", "O1": "1 U at 2.12 Å, 3 Ca (1 at 2.28, 1 at 2.85 and 1 at 2.96 Å) and 1 La at 2.39 Å", "O2": "1 U at 2.12 Å, 2 Ca at 2.33 and 2.37 Å and 2 La at 2.83 and 2.96 Å", "O3": "1 U at 2.16 Å, 3 Ca (1 at 2.32, 1 at 2.70 and 1 at 3.23 Å) and 1 La at 2.37 Å", "O4 and O5": "1 U at 2.18 to 2.19 Å, 2 Ca at 2.34 to 2.46 Å and 1 La at 2.37 to 2.47 Å", "O6": "1 U at 2.17 Å, 2 Ca at 2.34 and 2.39 Å and 2 La at 2.67 and 3.20 Å"}, "shortest_distances_of_other_pairs_Å": {"Ca–Ca": 3.41, "Ca–La": 3.41, "La–U": 3.46, "Ca–U": 3.48}, "lowest_mixture_of_other_formulas": [{"formula": "Ca2U2O7", "space_group": "P-1", "share_of_atoms": 0.367, "formation_energy_eV_per_atom": -3.559, "structure_is_by_analogy": true}, {"formula": "La3UO7", "space_group": "Cmcm", "share_of_atoms": 0.367, "formation_energy_eV_per_atom": -3.819, "structure_is_from": "Alexandria"}, {"formula": "CaO", "space_group": "Fm-3m", "share_of_atoms": 0.267, "formation_energy_eV_per_atom": -3.293, "structure_is_from": "the Materials Project"}], "energy_above_that_mixture_meV_per_atom": 13}, "notes_on_the_results": {"notes": ["The lowest orders that were compared lie within 1 meV per magnetic atom of each other, so in this method the crystal would order only below about 10 K, if at all, unless other pairs of spins couple more strongly.", "Through its 8 O, Ca1 shares faces with 1 Ca and 1 U, edges with 2 Ca, 4 La and 2 U, and corners with 5 Ca, 2 La and 1 U. Through its 6 O, Ca2 shares faces with 1 Ca and 1 La, edges with 2 Ca and 2 La, and corners with 1 Ca (Ca–O–Ca 113°), 1 La and 6 U. Through its 8 O, La shares faces with 1 Ca and 1 U, edges with 6 Ca and 2 U, and corners with 3 Ca, 4 La and 1 U. Through its 6 O, U shares faces with 1 Ca and 1 La, edges with 2 Ca and 2 La, and corners with 7 Ca and 1 La.", "The formation energy is relative to fcc Ca, double hcp La, uranium's fitted energy and O₂'s fitted energy.", "The relaxed crystal is itself among the listed phases, one built by analogy with a form of Ca₂LaTaO₆.", "The magnetic order is undecided, since the lowest states are too close to rank with confidence.", "The gap depends on the order: in r²SCAN+U and on the same k-points, another state, with opposed spins and no net moment, has a gap that is 0.10 eV wider.", "Occupations of the f shells' natural orbitals, out of 1 for each spin, with U = 1 eV on uranium: U, majority 0.99, 0.25, 0.22 × 2, 0.08 × 2, 0.07 and minority 0.19, 0.17 × 2, 0.08 × 2, 0.07, 0.00. These 5f orbitals are found without spin–orbit coupling, which would mix them, so the real states are combinations of them.", "The electrons with a U may settle in several states, and this is the lowest that a search found in this cell.", "The band gap is direct, at the zone-boundary point k = (0.5, 0, 0). Both edges of the gap belong to the majority spin. The valence bands are as high at Γ, to within 0.01 eV. Here k is in the reciprocal axes of the conventional cell."]}, "run_times": {"relaxation_and_ground_state": ["The learned potential PET-OMat, first guess at the structure, which DFT may not use (20 atoms): 13 s on 4 vCPUs (AMD EPYC).", "r²SCAN+U single point, 8 runs (20 atoms): from 23 s (36 k-points, light settings) to 2.4 min (36 k-points, spin-polarised) on 4 vCPUs (Intel Xeon), summing to 11 min.", "r²SCAN+U single point, 15 runs (spin-polarised): from 20 s (40 atoms, 16 k-points, light settings) to 6.2 min (40 atoms, 80 k-points) on 16 vCPUs, summing to 24 min.", "r²SCAN+U search for the lowest filling of the orbitals, 2 runs (20 atoms, 8 k-points, spin-polarised, light settings): 35 s to 3.0 min each on 4 vCPUs (Intel Xeon).", "r²SCAN+U relaxation (20 atoms, 36 k-points, spin-polarised, 8 steps): 3.2 min on 16 vCPUs (Intel Xeon).", "r²SCAN+U single point with band energies, 4 runs (20 atoms, spin-polarised): from 45 s (24 k-points, bands at 18 k-points) to 3.3 min (160 k-points, bands at 96 k-points) on 16 vCPUs, summing to 7.7 min.", "r²SCAN+U+SOC single point with band energies, 2 runs (20 atoms, 24 k-points): 4.8 min (bands at 18 k-points) and 27 min (with a search for the band edges over many further k-points) on 16 vCPUs (Intel Xeon).", "Together these used 19 vCPU-hours."]}}